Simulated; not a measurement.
{"formula": "PtCu", "space_group": "R-3m", "property": "pair of antisites", "of": {"defect": "Cu and Pt on each other's sites", "charge": 0}, "method": {"name": "r²SCAN supercell, relaxed in a fixed cell", "program": "dft", "known_error": "It wasn't checked against measurement; in seven tests a larger cell changed it by up to 0.34 eV, and may change it by more where the two atoms aren't neighbours or leave their sites."}, "notes": ["Two nearby atoms of unlike elements, from among Cu and Pt, were exchanged in a supercell of 48 atoms that repeats every 9.4 Å, and all atoms were relaxed in the fixed cell.", "The values leave out spin–orbit coupling."], "caution": "The crystal's structure or ground state is in some doubt; see the notes after the results.", "structure": {"cell": {"a": 2.72, "c": 12.748}, "sites": [["Pt", "3a", 0, 0, 0], ["Cu", "3b", 0, 0, 0.5]], "relaxed_in": "r²SCAN", "starting_structure": "a calculated one from the Materials Project"}, "values": {"energy_to_exchange_two_nearby_atoms_eV": 0.48}, "ground_state": {"method": "r²SCAN", "program": "dft", "energy_above_hull_meV_per_atom": 0, "magnetic_order": "none"}, "notes_on_the_results": {"notes": ["The pair is Cu–Pt (2.64 Å), whose exchange takes 0.48 eV.", "The mean distance to the atoms that were nearest to each site goes from 2.68 to 2.70 Å with Pt on Cu's site (5 Pt and 7 Cu) and from 2.68 to 2.65 Å with Cu on Pt's site (7 Pt and 5 Cu, which end at 2.57 to 2.73 Å).", "A learned potential (PET-OMat) gave DFT its first guess, and found no other low minimum by pushing the atoms around this pair, leaving aside any in which it goes back.", "The remaining notes are on the crystal's structure and ground state.", "Learned potentials relaxed some other structures of this formula and put them higher, and DFT didn't calculate them, so one may still be lower."]}, "run_times": {"this_property": ["The learned potential PET-OMat, relaxations of a supercell with an antisite pair (48 atoms, 1 defect position): 24 s on 16 vCPUs (AMD EPYC).", "r²SCAN relaxation in a fixed cell, 2 runs (48 atoms, 3×3×3 k-mesh): 42 s (3 steps) and 63 s (4 steps) on 16 vCPUs (AMD EPYC).", "r²SCAN single point, 3 runs (48 atoms): from 1.8 min (3×3×3 k-mesh, spin-polarised) to 4.0 min (6×6×6 k-mesh) on 16 vCPUs (AMD EPYC), summing to 7.6 min.", "r²SCAN single point, 2 runs (2 atoms): 4 s (648 k-points) and 20 s (5,184 k-points) on 4 vCPUs (AMD EPYC).", "Together these used 2.6 vCPU-hours.", "Its runs, timed or not, include those on the perfect crystal."]}}